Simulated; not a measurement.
{"formula": "VCrC", "space_group": "P2_1/c", "property": "Bader charges", "method": {"name": "r²SCAN, with Bader's analysis of the density", "program": "our DFT code", "known_error": "In our tests on over 100 crystals, our DFT code's and VASP's mean charges of an element differed by 0.01 e in the median, and by about 0.3 e at most, in perchlorates, where our DFT code's match a calculation with all the electrons."}, "notes": ["A Bader charge is not an oxidation state: in a salt it's usually smaller, and in an alloy it also counts how the atoms share the space.", "Our own script averages the atoms' charges, and gives any maximum of the density on a bond between two like atoms of a non-metal or metalloid to those atoms.", "Electrons between the atoms, as in an electride, count as an atom's unless the density has a maximum there.", "The remaining notes are on the crystal's structure and ground state.", "r²SCAN puts the magnetic metals Cr, Fe and Co too low in energy beside many of their compounds, so one that has been made can seem unstable, most of all where that element is among its competing phases.", "r²SCAN can give a metal moments that are too large, or that the real one lacks, and can choose the wrong order."], "structure": {"cell": {"a": 4.444, "b": 4.983, "c": 7.106, "beta": 127.13}, "sites": [["V", "4e", 0.1269, 0.0801, 0.3828], ["Cr", "4e", 0.3614, 0.5744, 0.6156], ["C", "4e", 0.3734, 0.7512, 0.3714]], "relaxed_in": "r²SCAN", "starting_structure": "a calculated one from the Alexandria database"}, "values": {"mean_charges_e": {"V": 1.08, "Cr": 0.75, "C": -1.83}, "mean_basin_volumes_Å3": {"V": 10.1, "Cr": 10.7, "C": 10.6}}, "ground_state": {"method": "r²SCAN", "program": "our DFT code", "energy_above_hull_meV_per_atom": 121, "magnetic_order": "antiferromagnetic"}, "run_times": {"this_property": ["Our DFT code, r²SCAN single point with Bader charges (24 atoms, 336 k-points, spin-polarised): 1.7 min on 16 vCPUs (AMD EPYC)."]}}